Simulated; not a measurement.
{"formula": "Pd2Zn2In", "space_group": "P4/mbm", "property": "optical response and colour of a metal", "method": {"name": "r²SCAN", "program": "dft", "known_error": "In our tests on 21 metals, its reflectance near 633 nm missed the measured one by 4 percentage points in the median, but by 19 to 28 in copper, TiN and AuAl₂, and in an earlier test by 38 in VN."}, "notes": ["The spectrum is that of independent particles, without local fields or spin–orbit coupling. The free electrons' damping isn't calculated, but taken as 0.1 eV. The transitions between bands are smeared by 0.1 eV, and their lifetimes, which would smooth peaks and dips, are left out.", "A reflectance is a flat surface's at normal incidence, and the colour is that of its mirror reflection in daylight. They and ε are means over polarisations. The film is free-standing and has that mean ε, and the sunlight is AM1.5G. The sphere is far smaller than the wavelength, and a value for a range is a mean over photon energy.", "The lowest plasmon is taken as the first energy at which ε₁ rises through zero with an ε₂ under 2, or under 5 if that zero is sharp. The strongest peak of energy loss can lie far higher. Over 8 eV ε₁ often grazes zero, so the plasmon can be many eV wide, and another zero could have counted. Its energy hasn't been tested against measurement."], "values": {"unscreened_plasma_energy_of_free_electrons_eV": 6.78, "least_unscreened_plasma_energy_over_polarisations_eV": 6.41, "polarisation_of_plasmon_and_onset": "none, as they are those of the mean ε", "lowest_plasmon_eV": 11.78, "interband_onset_eV": null, "reflectance_percent": {"450 nm": 57, "550 nm": 61, "633 nm": 64, "650 nm": 63}, "permittivity_at_633_nm": {"ε1": -10, "ε2": 19}, "interband_ε2": {"0.5 eV": 62, "0.75 eV": 19, "1 eV": 9.1, "1.25 eV": 7.0, "1.5 eV": 11, "2 eV": 17, "3 eV": 9.5, "5 eV": 5.9}, "plasmonic_quality_−ε1/ε2_at_633_nm": 0.53, "colour_CIELAB": {"L*": 83, "a*": 0, "b*": 5, "C*": 5}, "sunlight_absorbed_by_an_opaque_piece_percent": 31, "daylight_through_a_10_nm_film_percent": 27, "width_of_hyperbolic_range_eV": 0.0, "absorption_of_a_small_sphere_in_water_um2_per_um3": {"400 to 700 nm": 19, "700 to 1350 nm": 6.1}, "mean_interband_ε2_from_800_to_2500_nm": 17}, "structure": {"cell": {"a": 7.18, "c": 3.124}, "sites": [["Pd", "4g", 0.1497, 0.6497, 0], ["Zn", "4h", 0.3558, 0.8558, 0.5], ["In", "2a", 0, 0, 0]], "relaxed_in": "r²SCAN", "starting_structure": "a calculated one from the Alexandria database"}, "ground_state": {"method": "r²SCAN", "program": "dft", "energy_above_hull_meV_per_atom": 95, "magnetic_order": "none"}, "notes_on_the_results": {"notes": ["The free electrons' plasma energy is 6.78 eV (7.0 across c and 6.4 along c). With the transitions between bands, the lowest plasmon lies at 11.78 eV, where the mean ε₁ rises through zero and ε₂, with the free electrons' part, is 1.4.", "Up to 8 eV, the mean ε₂ of the transitions between bands has a local peak of 22 at 1.8 eV. It is already over 1 at 0.3 eV, the lowest energy that is looked at, so no onset is given. A clear window, in which it stays under 1 just above the plasmon, is looked for only where the plasmon lies under 5 eV.", "At 633 nm, by axis, ε is −14 + 21i across c and −2.9 + 17i along c. Depending on the polarisation, it reflects 69% across c and 54% along c, a contrast of 15 points.", "Between 0.5 and 5 eV, a small sphere of it in water absorbs with its most prominent peak at 1.49 eV, where its cross-section for each volume is 13 μm² per μm³ and ε is −8.3 + 9.0i for the polarisation that absorbs most. By 5 eV that cross-section has risen further, to 75. The sphere's plasmon needs ε₁ near −3.5 and a small ε₂."]}, "run_times": {"this_property": ["r²SCAN single point with independent-particle optics (10 atoms, 350 k-points, 175-point k-mesh for the optics, 144 bands, k·p interpolation between the k-points): 81 s on 4 vCPUs (AMD EPYC)."]}}